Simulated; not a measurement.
{"formula": "CsTmCdTe3", "space_group": "Cmcm", "property": "an insulator's optical gap, which is its quasiparticle gap less the exciton's binding", "method": {"name": "G₀W₀ with the Wannier–Mott model, starting from the crystal as relaxed in r²SCAN+rVV10", "program": "dft", "as_run": ["Optical gap by G₀W₀, with the Wannier–Mott model in place of the Bethe–Salpeter equation, in the DFT code, from r²SCAN's states on its structure from r²SCAN+rVV10. Spin–orbit coupling, phonons and the ions' screening are left out."], "by_quantity": ["optical gap: G₀W₀ and the Wannier–Mott model, for the lowest exciton, which may be dark or indirect; with the binding by the Wannier–Mott model"], "in_general": "The lowest singlet exciton's binding energy is taken off G₀W₀'s gap from r²SCAN, which copper can make 1 eV too low. Spin–orbit coupling, phonons and the ions' screening are left out. The result missed 45 measured optical gaps above 3 eV by 0.4 eV on average, against HSE06's 0.8. It was 0.3 eV too high in d⁰ and f⁰ oxides under 5 eV, probably partly because our basis is incomplete, and averaged 0.3 too low above 5 eV. The DFT code calculates the quasiparticle levels and solves the equation. Our own scripts extrapolate both in k-points and basis, subtract the binding from the gap, and solve the Wannier–Mott model for an exciton that is too wide.", "caveats": ["No parameter was fitted to measurement, but r²SCAN is G₀W₀'s usual start here because it came nearest to measured gaps in tests, which may have included this crystal.", "Our PAW files hold the 4f electrons of Tm in the core, as those of a trivalent ion, so its 4f moments and levels are left out unless a method treats that shell by name."]}, "notes": ["Optical gap by G₀W₀, with the Wannier–Mott model in place of the Bethe–Salpeter equation, in the DFT code, from r²SCAN's states on its structure from r²SCAN+rVV10. Spin–orbit coupling, phonons and the ions' screening are left out.", "The 4f electrons of Tm are held in the core, so this is the gap between the other bands, and any 4f level inside it is missed. There is no harder PAW file with that core, so every run has the usual one for Tm. Spin–orbit coupling on Te can narrow the gap by tenths of an eV or more where its p or d states form a band edge, above all a degenerate one, and any change that the coupling has been found to make in this crystal's gap by another method is a guide to how much."], "caution": "Some of these results are doubtful; see the notes after them.", "structure": {"cell": {"a": 4.453, "b": 16.736, "c": 11.683}, "sites": [["Cs", "4c", 0, 0.2509, 0.25], ["Tm", "4a", 0, 0, 0], ["Cd", "4c", 0, 0.5418, 0.25], ["Te", "4c", 0, 0.9363, 0.25], ["Te", "8f", 0, 0.3766, 0.5427]], "relaxed_in": "r²SCAN+rVV10", "starting_structure": "a measured one from the Crystallography Open Database"}, "values": {"optical_gap_by_G₀W₀_and_the_Wannier–Mott_model_in_eV": "2.77 (with the binding by the Wannier–Mott model)", "energy_of_the_lowest_direct_exciton_by_G₀W₀_and_the_Wannier–Mott_model_in_eV": 2.81, "excess_of_the_least_direct_gap_over_the_band_gap_by_G₀W₀_before_the_exciton_in_eV": 0.04, "binding_energy_of_the_exciton_that_the_optical_gap_counts_in_eV": "0.12 (by the Wannier–Mott model)", "band_gap_by_G₀W₀_before_the_exciton_in_eV": 2.89, "is_found_to_have_a_dark_or_weak_lowest_exciton_with_no_bright_line_within_0.4_eV_(counted_as_no_if_its_brightness_isn't_calculated)": false}, "notes_on_the_results": {"notes": ["Band gap by G₀W₀: 2.89 eV, indirect, from Γ to the zone-boundary point k = (0, 1, 0). The least direct gap is 2.93 eV, at Γ. Other k-points, in another valley or along a flat band, lie so near an edge in energy that whether the gap is direct is too close to tell. Taken at face value, the conduction band is 0.04 eV higher at Γ than at the zone-boundary point k = (0, 1, 0). Here k is in the reciprocal axes of the conventional cell.", "The exciton is too wide for the equation's k-meshes, so its binding there isn't settled. The Wannier–Mott model stands in, with r²SCAN's masses and an electronic permittivity of 6.08 by perturbation theory. It gives a binding energy of 0.12 eV. The model is solved variationally, with a hydrogen-like orbit that has its own radius along each axis, since a mean over directions would bind this exciton too weakly. The exciton's brightness isn't calculated.", "Optical gap: 2.77 eV, with a numerical error of about 0.09 eV. The binding energy is taken off the band gap, which lies a little under the least direct one."], "on_the_method": {"caveats": ["The exciton is too wide for the equation's k-meshes, so its binding there isn't settled. The Wannier–Mott model stands in, with r²SCAN's masses and an electronic permittivity of 6.08 by perturbation theory. It gives a binding energy of 0.12 eV."], "uncertainty_of_the_calculation": {"optical gap": "0.09 eV"}}}, "run_times": {"this_calculation": ["G₀W₀@r²SCAN quasiparticle energies with their ground state, 3 runs (12 atoms): from 40 s (4 k-points, 1,077 bands, 100 eV screening cutoff) to 1.8 min (4 k-points, 1,152 bands, 105 eV screening cutoff) on 4 vCPUs, summing to 3.5 min.", "G₀W₀@r²SCAN quasiparticle energies with their ground state, 2 runs (12 atoms): 41 s (12 k-points, 1,077 bands, 100 eV screening cutoff) and 86 s (4 k-points, 2,183 bands, 165 eV screening cutoff) on 16 vCPUs (Intel Xeon).", "G₀W₀@r²SCAN quasiparticle energies with their ground state (12 atoms, 4 k-points, 4,233 bands, 260 eV screening cutoff): 4.1 min on 60 vCPUs (AMD EPYC).", "r²SCAN+rVV10 single point with band energies (12 atoms, 24 k-points, bands at 4 k-points): 11 s on 4 vCPUs (AMD EPYC).", "r²SCAN single point, 2 runs (12 atoms): 18 s (24 k-points) and 22 s (120 k-points) on 4 vCPUs (Intel Xeon).", "r²SCAN single point with band energies, 3 runs (12 atoms): from 21 s (120 k-points, bands at 15 k-points) to 26 s (24 k-points, bands at 48 k-points) on 4 vCPUs, summing to 72 s.", "r²SCAN single point with band energies (12 atoms, 120 k-points, bands at 53 k-points): 18 s on 16 vCPUs (AMD EPYC).", "r²SCAN DFPT permittivity and Born charges with their ground state (12 atoms, 81 k-points, 576-point k-mesh for the field's response in a reduced basis): 7.6 min on 16 vCPUs (AMD EPYC).", "BSE@r²SCAN singlet and triplet excitons with their ground state and RPA screening, 4 runs (12 atoms, 7 valence and 5 conduction bands, 350 empty bands in the screening, 50 eV screening cutoff): from 54 s (20 k-points) to 11 min (81 k-points) on 16 vCPUs, summing to 16 min.", "Together these used 11 vCPU-hours."]}}